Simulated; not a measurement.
{"formula": "Sr4CaO5", "space_group": "I4/m", "property": "point defect", "of": {"defect": "Cr on Ca's site"}, "method": {"name": "HSE06 supercell at one k-point, with the atoms held where r²SCAN left them after a search in PBEsol, and corrected for its size", "program": "VASP 6.6.1, with our DFT code for the band gap and the permittivities, and pydefect 0.10.1 for the correction", "known_error": "Twelve levels of V to Ni in five semiconductors, none an oxide or halide, lay 0.2 eV too near the valence band on average and up to 0.75."}, "notes": ["Charges from +4 to 0 were calculated, in a supercell of 50 atoms whose images lie 9.5 Å apart. There, at one mean-value k-point, away from Γ, VASP relaxed 34 defect structures with PBEsol, and then, with r²SCAN, the best at each charge that the defect held. A relaxation stops, often at its first step in the second functional, once it is predicted to gain under 4 meV more in the first or 8 meV in the second, and that gain is counted. One that runs out of steps may have up to 50 meV left. The size correction (after Kumagai and Oba) uses a static permittivity of 18 to 23 by axis.", "VASP then ran HSE06 on five of the defect's structures and on the perfect cell, with the atoms held. Those are the states that were stable in r²SCAN or might become so, with any other spin that lay lowest in PBEsol but that neither of the two could hold, and the hybrid hasn't tested any other charge. The valence-band top is the perfect cell's highest level, moved by r²SCAN's step from its k-point to the true top, and the gap of 4.9 eV is HSE06's by our DFT code.", "Only the nearest neighbours are listed, so longer bonds may be left out.", "The remaining notes are on the crystal's structure and ground state.", "The gap in r²SCAN is typically 20 to 30% too narrow, by our tests."], "caution": "Some of these results are doubtful; see the notes after them.", "structure": {"cell": {"a": 8.044, "c": 5.101}, "sites": [["Sr", "8h", 0.2021, 0.3995, 0], ["Ca", "2a", 0, 0, 0], ["O", "2b", 0, 0, 0.5], ["O", "8h", 0.0952, 0.7102, 0]], "relaxed_in": "r²SCAN", "starting_structure": "a calculated one from the Alexandria database"}, "values": {"host_band_gap_eV": 4.89, "stable_charges": [3, 2, 1, 0], "further_charges_may_be_stable": true, "transition_levels": [{"charges": "+3/+2", "above_valence_band_eV": 0.67, "below_conduction_band_eV": 4.21}, {"charges": "+2/+1", "above_valence_band_eV": 1.39, "below_conduction_band_eV": 3.49}, {"charges": "+1/0", "above_valence_band_eV": 2.93, "below_conduction_band_eV": 1.95}]}, "ground_state": {"method": "r²SCAN", "program": "our DFT code", "energy_above_hull_meV_per_atom": 20, "magnetic_order": "none"}, "notes_on_the_results": {"notes": ["As the Fermi level rises through the gap, the defect's charge goes from +3 to +2, then +1, then 0. (+3/+2) lies 0.67 eV above the valence-band top and 4.21 eV below the conduction-band bottom. (+2/+1) lies 1.39 eV above the valence-band top and 3.49 eV below the conduction-band bottom. (+1/0) lies 2.93 eV above the valence-band top and 1.95 eV below the conduction-band bottom. No negative state was found to be stable in the gap.", "Counting from the valence-band top, the study from r²SCAN's energies, in the same gap, has (+4/+3) at 0.45 eV; (+3/+2) at 1.13 eV; (+2/+1) at 1.72 eV; (+1/0) at 3.20 eV.", "At a charge of +3, with one unpaired electron and 86% of the atoms' spin on one Cr, it has 5 O at 1.70 to 1.89 Å, where Ca had 6 O at 2.45 to 2.55 Å (of which 1 O is now 3.32 Å away), and lies 0.4 Å off the site. At a charge of +2, with two unpaired electrons and 95% of the atoms' spin on one Cr, it has 5 O at 1.79 to 2.34 Å, where Ca had 6 O at 2.45 to 2.55 Å (of which 1 O is now 3.20 Å away), and lies 0.3 Å off the site. At a charge of +1, with three unpaired electrons and 99% of the atoms' spin on one Cr, it has 5 O at 1.95 to 2.25 Å, where Ca had 6 O at 2.45 to 2.55 Å (of which 1 O is now 2.98 Å away). At a charge of 0, with four unpaired electrons and 98% of the atoms' spin on one Cr, it has 4 O at 2.17 Å, where Ca had 6 O at 2.45 to 2.55 Å (of which 2 O are now 2.88 Å away).", "At a charge of +4, HSE06 leaves a force of 0.9 eV/Å, net of any in the perfect cell, on an atom of a localised state that misses being stable by 0.22 eV, so that state might gain up to some tenths of an eV by relaxing.", "At a charge of +2 and 0 at least one starting structure didn't settle, or rearranged the whole cell, and is left out. Where Cr has a partly filled d or f shell, its levels are less sure, since its structures and spins come from semilocal functionals, and a hybrid too can misplace such a shell. No run was made at a negative charge, since the search stops where PBEsol shows no level of the defect's own for more electrons, so such a state isn't ruled out.", "HSE06 often makes so wide a gap too narrow, by a few tenths of an eV or, in the widest, by over 2 eV, so levels may lie further from one edge or both than is given, and one just inside the true gap may be missed."]}, "run_times": {"this_property": ["Our DFT code, r²SCAN single point (10 atoms, 48 k-points): 6 s on 4 vCPUs (AMD EPYC).", "Our DFT code, HSE06 single point with band energies (10 atoms, 45 k-points, bands at 2 k-points): 27 s on 16 vCPUs (AMD EPYC).", "Our DFT code, r²SCAN single point with band energies (10 atoms, 6×6×6 k-mesh, bands at 4 k-points): 10 s on 4 vCPUs (AMD EPYC).", "Our DFT code, r²SCAN DFPT Γ-point phonons, permittivity and Born charges with their ground state (10 atoms, 48 k-points, further k-points of its own for the field's response): 15 s on 16 vCPUs (AMD EPYC).", "pydefect, finite-size charge corrections, 28 runs: 2 to 4 s each on 4 vCPUs (AMD EPYC), summing to 69 s.", "Its runs, timed or not, include those on the perfect crystal, and the semilocal search for the defect's structures."]}}